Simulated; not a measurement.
{"formula": "NaBr", "space_group": "Fm-3m", "property": "the bulk modulus, at the volume where the RPA's energy is least", "method": {"name": "a repeat of the RPA on the bulk modulus, starting from the crystal as relaxed in r²SCAN+rVV10", "program": "our DFT code", "as_run": ["Only the RPA's energies were repeated. The cells and the curve's shape are the same in both results."], "by_quantity": ["bulk modulus: RPA"], "the_first_calculation_in_general": "Exact exchange plus correlation in the random-phase approximation (RPA), on r²SCAN's orbitals, at five volumes, without vibrations. The ground state's own method gives the curve's shape. Against measurements listed by Goldzak et al. (2022) and Levämäki et al. (2014), it missed on average by 2% for seven simple insulators, 4% for ten nonmagnetic transition metals and 7% for five soft metals. r²SCAN missed by 3, 8 and 6%. VASP gives the exchange and correlation energies, or our DFT code for a soft metal, and in a check the other repeats them. Our own scripts choose the cells, combine and extrapolate the runs, and fit the curve.", "caveats": ["The error is judged from the energies' scatter and their changes with the settings, and from the error of the volume, on which a modulus depends steeply. It leaves out the RPA's own error."]}, "notes": ["Our DFT code calculated the energy by the RPA, with exact exchange, on r²SCAN's orbitals, at 20.99, 23.19, 25.63, 28.33 and 31.31 Å³ per atom.", "The error is judged from the energies' scatter and their changes with the settings, and from the error of the volume, on which a modulus depends steeply. It leaves out the RPA's own error. The calculations went as far as 64 k-points.", "Only the RPA's energies were repeated. The cells and the curve's shape are the same in both results."], "structure": {"cell": {"a": 5.897}, "sites": [["Na", "4a", 0, 0, 0], ["Br", "4b", 0.5, 0.5, 0.5]], "relaxed_in": "r²SCAN+rVV10", "starting_structure": "a measured one from the Crystallography Open Database"}, "values": {"bulk_modulus_by_the_RPA_in_GPa": 24}, "notes_on_the_results": {"notes": ["Bulk modulus by the RPA: 24 ± 2 GPa, at zero pressure and without vibrations. That is at 25.63 Å³ per atom, where its energy is least.", "From the same cells r²SCAN+rVV10 gives 24 GPa, at its own 25.63 Å³ per atom.", "At those volumes the RPA's energy lies 90, 18, 0, 16 and 62 meV per atom above the lowest of them, and r²SCAN+rVV10's figures are 94, 21, 0, 18 and 65.", "r²SCAN+rVV10's curve is scaled and tilted to fit the RPA's energies, which scatter about it by 1.2 meV per atom. The symmetry is kept, so nothing here tests whether the crystal is stable."], "on_the_method": {"uncertainty_of_the_calculation": {"bulk modulus": "1.4 GPa"}}}, "run_times": {"this_calculation": ["Our DFT code, r²SCAN single point, 5 runs (2 atoms, 8×8×8 k-mesh, 1,100 eV cutoff): 3 to 4 s each on 4 vCPUs (Intel Xeon), summing to 17 s.", "Our DFT code, RPA@r²SCAN total energy with its ground state, 5 runs (2 atoms, 3×3×3 k-mesh, 400 eV response cutoff): from 21 s (298 empty bands) to 54 s (364 empty bands) on 16 vCPUs, summing to 2.4 min.", "Our DFT code, RPA@r²SCAN total energy at reduced cutoffs with its ground state, 10 runs (2 atoms, 200 eV response cutoff): from 11 s (3×3×3 k-mesh, 105 empty bands) to 2.0 min (4×4×4 k-mesh, 142 empty bands) on 16 vCPUs, summing to 7.0 min.", "Together these used 2.5 vCPU-hours."]}}